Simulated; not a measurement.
{"formula": "Y3Al5O12", "space_group": "Ia-3d", "property": "relaxed structure and ground state", "method": {"name": "LAK", "program": "VASP 6.6.1", "in_general": "The crystal is relaxed with density functional theory in VASP, a plane-wave PAW code, using LAK, a meta-GGA functional, with spin. DFT starts from a learned potential's guess (PET-MAD or PET-OMat) where that lies near the starting structure, and from the starting structure too where the guess goes far. A few collinear magnetic orders are tried wherever a moment survives, and the relaxation keeps the starting symmetry unless such an order lowers it. All this is at 0 K, for perfectly ordered crystals, without zero-point energy, spin–orbit coupling, a Hubbard U or long-range dispersion forces. VASP gives the energies, forces and stresses, and our own optimiser moves the atoms and the cell, with the stress corrected for the finite cutoff."}, "values": {"volume_Å3_per_atom": 11.02, "density_g_per_cm3": 4.47, "formation_energy_eV_per_atom": -3.556, "band_gap_eV": 5.19, "least_direct_gap_eV": 5.19, "magnetic_order": "none"}, "structure": {"cell": {"a": 12.079}, "sites": [["Y", "24c", 0.125, 0, 0.25], ["Al", "16a", 0, 0, 0], ["Al", "24d", 0.375, 0, 0.25], ["O", "96h", 0.031, 0.0496, 0.6489]], "relaxed_in": "LAK", "starting_structure": "a measured one from the Crystallography Open Database", "before_relaxation": {"space_group": "Ia-3d", "cell": {"a": 12}, "sites": [["Y", "24c", 0.125, 0, 0.25], ["Al", "16a", 0, 0, 0], ["Al", "24d", 0.375, 0, 0.25], ["O", "96h", 0.0303, 0.0506, 0.6488]]}}, "measured": ["Measured at an unlisted temperature: a = 12.000 Å (Dobrzycki et al., Inorganic Chemistry, 2004; COD 4312143). The relaxed volume is 2.0% larger. In the measured cell, the relaxed fractional coordinates put every atom within 0.02 Å of its measured place."], "notes_on_the_results": {"notes": ["Relaxed Y₃Al₅O₁₂: space group Ia-3d, 80 atoms in the primitive cell, 11.02 Å³ per atom, 4.47 g/cm³", "Neighbours: Y has 8 O (4 at 2.32 and 4 at 2.47 Å). Al1 has 6 O at 1.93 Å [AlO₆ octahedron]. Al2 has 4 O at 1.77 Å [AlO₄ tetrahedron, angles 100 to 114°]. O has 2 Al at 1.77 and 1.93 Å (131° apart) and 2 Y at 2.32 and 2.47 Å. The shortest Y–Al distance is 3.02 Å, Al–Al 3.38 Å and Y–Y 3.70 Å.", "Formation energy: −3.556 eV per atom, from hcp Y (space group P6_3/mmc, ferromagnetic in LAK, unlike the real metal), fcc Al (space group Fm-3m) and O₂ molecules.", "Magnetism: no moments survive from a start with parallel spins.", "Band gap (LAK): 5.19 eV, direct, at Γ."]}, "run_times": {"this_calculation": ["The learned potential PET-MAD, first guess at the structure, which DFT may not use (80 atoms): 15 s on 4 vCPUs (AMD EPYC).", "VASP, LAK single point (80 atoms, 2×2×2 k-mesh, spin-polarised, light settings): 45 min on 4 vCPUs (AMD EPYC).", "VASP, LAK single point (80 atoms, 3×3×3 k-mesh): 8.7 min on 16 vCPUs (Intel Xeon).", "The learned potential PET-OMat, finite-difference Hessian to precondition DFT's relaxation (80 atoms): 18 s on 4 vCPUs (AMD EPYC).", "VASP, LAK relaxation (80 atoms, 2×2×2 k-mesh, 3 steps): 29 min on 16 vCPUs (AMD EPYC).", "VASP, LAK single point with band energies (80 atoms, 3×3×3 k-mesh, bands at 10 k-points): 32 min on 16 vCPUs (AMD EPYC).", "Together these used 22 vCPU-hours."]}}